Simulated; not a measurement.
{"property": "hyperfine couplings of a paramagnetic defect, as ESR and ENDOR would see them", "host": "bixbyite Y₂O₃", "formula": "Y2O3", "defect": "N on a site of O next to N on a site of O", "symbol": "N_O–N_O", "charge": 3, "spin_S": "1/2", "method": "Every coupling is calculated by DFT, and not measured, in the plane-wave PAW program VASP 6.6.1 (a patched build), with the tensors as in Szász, Hornos, Marsman and Gali (Phys. Rev. B 88, 075202). Each is under its method's name: the screened hybrid HSE06; DD-PBE0, an unscreened hybrid with a share of 1/ε∞ = 0.267 of exact exchange (with ε∞ from r²SCAN in our DFT code); the meta-GGA r²SCAN; or the GGA PBEsol. With less exact exchange a trapped carrier tends to spread further. The cell has 160 sites, on r²SCAN's lattice from our DFT code, with the Γ point alone, a cutoff of 400 eV and the PAW files N, O and Y_sv. The starting structure and the spin came from an earlier search over sites, shapes and spins, in r²SCAN and HSE06 in our DFT code. HSE06 relaxed it at that spin, aiming at forces under 0.05 eV/Å. Each method was then made self-consistent at that one structure and spin, from HSE06's orbitals. The contact term includes VASP's perturbative term for the core's polarisation at N and O, which VASP finds with a GGA's potential in every method. It leaves out the frozen core's polarisation at Y. The calculation is scalar-relativistic, with no spin–orbit coupling, and so has no g shift and no orbital term. It has no vibrations either. Nuclear spins, moments and abundances are from EasySpin's table, after Stone (IAEA INDC(NDS)-0658 and 0650).", "lab_check": "For nuclei other than transition-metal guests' own, the method passed its check against 73 measured couplings of 45 centres: HSE06's median error in a coupling's size was 7%, with 65 within 30%. DD-PBE0's was 7%, r²SCAN's 10% and PBEsol's 19%. HSE06's median error in 16 measured quadrupole couplings' sizes was 8%, and 58 of 71 centres had the point group of their source's model. Signs weren't checked, and many of the measured values were read from abstracts or from others' tables. Another 8 measured centres have no finished calculation.", "known_error": "In tests in HSE06 on a few centres, the largest coupling of the atom with the most spin changed by up to 7% in a cell twice as large (5 centres, in SiC, AlN, Si₃N₄ and HfO₂), by up to 3% with a higher cutoff and finer grids (9 centres), and by under 1% when relaxed further (10). In the first two of those tests, weaker couplings changed by up to 11% and 6%. All of those were at the Γ point. For five more centres in smaller cells of InGaZnO₄, In₂O₃ and ZnO, three of them at a mean-value point, the higher cutoff and finer grids changed none by over 4%. In narrower gaps the spin reaches further, and the errors are larger: for Se⁺ in Si, in PBEsol, 512 sites on a mesh changed the nearest Si's coupling by about 20%, and a weaker one by over a factor of two. Each PAW file was tested on a few small radicals or free ions, against all-electron X2C in PySCF in the same functional, with the coupling's operator by our own code. Each isotope below has VASP's error in a for the worst test with s-like spin, and for the worst with pure p or d spin, whose a comes from polarisation alone, where there was such a test. Those errors are percentages of the all-electron HSE06 value, and a positive one lies on the side away from zero. With p or d spin, much of r²SCAN's and PBEsol's difference from HSE06 in a is this error in the core's treatment, so b and the atoms' spins compare the functionals more fairly. The field gradients weren't tested in that way. Quadrupole couplings of B, Zn, Ga, Ge and In may be somewhat off. Searching 61 defects again, with three times the random moves, found a lower state at 7 of their 183 stable charges (4%).", "definitions": "Couplings are for H = S·A·I, with the state's whole spin S, and include the sign of the isotope's magnetic moment. The isotropic part a is the contact term. The axial part b is half of the dipolar principal value of largest size, so an axial tensor has a + 2b along its axis and a − b across it. At g = 2, 28.0 MHz splits a line by 1 mT. Vzz is the electric field gradient's principal value of largest size, and η is |Vxx − Vyy|/|Vzz|. In the methods other than HSE06, b and Vzz are from the principal values whose axes lie nearest to HSE06's. An atom's spin is the net spin, in electrons, of all the space that is nearer to it than to any other atom, so a vacancy's is shared among its neighbours. The parts by angular momentum are those within its PAW sphere, which misses much of a diffuse orbital and can take in some of a neighbour's. Places are in Å from the defect's middle. They and the axes are in the Cartesian frame of the primitive cell below. A small v is a vacancy.", "structure_in_HSE06": {"in_words": "One N lies 0.96 Å from a 4-fold site of O, with 1 N at 1.18 Å, 3 Y at 2.42 to 2.78 Å and 3 O at 2.93 to 3.12 Å. One N lies between the sites, with 1 N at 1.18 Å, 3 Y at 2.42 to 2.95 Å and 2 O at 2.90 to 2.96 Å. A 4-fold site of O is empty, 2.22 Å from the N and 1.09 Å from the N. Those two atoms are 1.18 Å apart.", "atoms_as_element_x_y_z_spin": ["N 0.76 0.83 0.08 0.43", "N 0.06 -0.12 0.09 0.43", "Y 0.21 0.46 -2.25 0.04", "Y -2.17 -2.32 -1.54 0.00", "Y 0.29 -2.35 1.36 0.01", "Y -2.59 0.19 1.36 0.00", "Y 3.04 0.69 1.38 0.01", "O -3.52 -1.10 -0.25 0.00", "Y 0.17 3.24 1.34 0.00", "O -1.26 -3.48 0.15 0.00", "O -1.17 -1.13 2.59 0.01", "O -1.31 -0.85 -3.02 0.01", "O 1.75 -0.88 2.32 0.00", "O 1.63 2.03 2.62 0.01", "O -1.27 1.75 2.27 0.00"]}, "spin_on_all_atoms_by_element": {"HSE06": {"N": 0.86, "O": 0.06, "Y": 0.08}, "DD-PBE0": {"N": 0.87, "O": 0.06, "Y": 0.08}, "r²SCAN": {"N": 0.85, "O": 0.07, "Y": 0.09}, "PBEsol": {"N": 0.81, "O": 0.08, "Y": 0.11}}, "isotopes": {"¹⁴N": {"I": "1", "γ/2π_MHz/T": 3.078, "Q_barn": 0.02044, "natural_abundance_percent": 99.632, "tests_on_radicals": {"with s-like spin": {"all_electron_a_in_HSE06_MHz": 127, "VASP's_error_percent": {"HSE06": 2, "r²SCAN": 13, "PBEsol": 5}}, "with pure p spin": {"all_electron_a_in_HSE06_MHz": 26.2, "VASP's_error_percent": {"HSE06": 6, "r²SCAN": 67, "PBEsol": 22}}, "VASP's_error_in_b_in_HSE06_percent": 3}}, "⁸⁹Y": {"I": "1/2", "γ/2π_MHz/T": -2.095, "natural_abundance_percent": 100.0, "tests_on_radicals": {"with pure d spin": "none", "with s-like spin": {"all_electron_a_in_HSE06_MHz": -782, "VASP's_error_percent": {"HSE06": 3, "r²SCAN": 4, "PBEsol": 3}}, "VASP's_error_in_b_in_HSE06_percent": 8}}, "¹⁷O": {"I": "5/2", "γ/2π_MHz/T": -5.774, "Q_barn": -0.0256, "natural_abundance_percent": 0.038, "tests_on_radicals": {"with s-like spin": {"all_electron_a_in_HSE06_MHz": -275, "VASP's_error_percent": {"HSE06": 3, "r²SCAN": 15, "PBEsol": 6}}, "with pure p spin": {"all_electron_a_in_HSE06_MHz": -58.8, "VASP's_error_percent": {"HSE06": 5, "r²SCAN": 69, "PBEsol": 19}}, "VASP's_error_in_b_in_HSE06_percent": 2}}}, "about_the_shells": "No symmetry was imposed on the runs. The approximate point group has those of the crystal's operations that keep the nearby atoms within 0.07 Å (0.2 Å in a flexible network, if its bonds match), and the main spins and their couplings within 15%, in HSE06 or on a mesh if one was run. Spins and tensors are averaged over it, since the supercell and its k-point often have less symmetry than the defect. Where they split like nuclei by more than that, the group found is too low. A shell is the nuclei of one element that lie about as far from the defect's middle and whose principal values match within about 5% of the largest, by symmetry or by chance. Its values are their mean, and its place, neighbours and axis are those of one of them. Only the defect's own atoms, those with the most spin and the most strongly coupled are given, and none that lies nearly as close to the defect's image in the next cell. The values are for one frozen structure, whose spin can be gathered on fewer atoms than ESR finds. A real centre that hops or tunnels between like distortions shows their average, and one on another of the host's sites may differ.", "approximate_point_group": "C1", "shells": [{"nucleus": "¹⁴N", "count": 1, "role": "the defect's own and the one with the most spin in HSE06", "place_Å": "0.06 -0.12 0.09", "neighbours": "1 N at 1.18 Å and 3 Y at 2.42 to 2.95 Å", "spin_on_each_atom": {"HSE06": 0.435, "DD-PBE0": 0.436, "r²SCAN": 0.427, "PBEsol": 0.41}, "spin_in_its_sphere_in_HSE06": {"s": 0.008, "p": 0.268}, "isotropic_a_MHz": {"HSE06": 8.59, "DD-PBE0": 8.92, "r²SCAN": 17.1, "PBEsol": 3.7}, "core's_part_of_a_in_HSE06_MHz": -23.0, "axial_b_MHz": {"HSE06": 23.9, "DD-PBE0": 24.1, "r²SCAN": 23.7, "PBEsol": 21.3}, "principal_values_in_HSE06_MHz": [56.5, -15.7, -15.0], "axis_of_b_in_HSE06": "0.33 -0.29 0.90", "quadrupole_coupling_eQVzz/h_MHz": {"HSE06": 5.32, "DD-PBE0": 5.35, "r²SCAN": 5.14, "PBEsol": 4.76}, "η_in_HSE06": 0.07}, {"nucleus": "¹⁴N", "count": 1, "role": "the defect's own", "place_Å": "0.76 0.83 0.08", "from_the_nearest_atom_with_the_most_spin_Å": 1.18, "neighbours": "1 N at 1.18 Å and 3 Y at 2.42 to 2.78 Å", "spin_on_each_atom": {"HSE06": 0.429, "DD-PBE0": 0.43, "r²SCAN": 0.422, "PBEsol": 0.404}, "spin_in_its_sphere_in_HSE06": {"s": 0.007, "p": 0.264}, "isotropic_a_MHz": {"HSE06": 7.81, "DD-PBE0": 8.15, "r²SCAN": 16.1, "PBEsol": 2.7}, "core's_part_of_a_in_HSE06_MHz": -22.6, "axial_b_MHz": {"HSE06": 23.6, "DD-PBE0": 23.8, "r²SCAN": 23.4, "PBEsol": 21.0}, "principal_values_in_HSE06_MHz": [55.1, -16.2, -15.4], "axis_of_b_in_HSE06": "0.38 -0.23 0.90", "quadrupole_coupling_eQVzz/h_MHz": {"HSE06": 5.13, "DD-PBE0": 5.16, "r²SCAN": 4.96, "PBEsol": 4.6}, "η_in_HSE06": 0.08}, {"nucleus": "⁸⁹Y", "count": 1, "place_Å": "0.21 0.46 -2.25", "from_the_nearest_atom_with_the_most_spin_Å": 2.42, "neighbours": "4 O at 2.15 to 2.19 Å and 2 N at 2.42 Å", "spin_on_each_atom": {"HSE06": 0.044, "DD-PBE0": 0.043, "r²SCAN": 0.046, "PBEsol": 0.055}, "spin_in_its_sphere_in_HSE06": {"s": -0.001, "p": 0.02, "d": 0.036, "f": 0.008}, "isotropic_a_MHz": {"HSE06": 9.32, "DD-PBE0": 9.44, "r²SCAN": 8.84, "PBEsol": 6.01}, "axial_b_MHz": {"HSE06": -4.63, "DD-PBE0": -4.63, "r²SCAN": -4.7, "PBEsol": -5.04}, "principal_values_in_HSE06_MHz": [14.1, 13.8, 0.07], "axis_of_b_in_HSE06": "0.62 0.78 -0.03"}, {"nucleus": "⁸⁹Y", "count": 1, "place_Å": "3.04 0.69 1.38", "from_the_nearest_atom_with_the_most_spin_Å": 3.35, "neighbours": "5 O at 2.15 to 2.31 Å and 1 N at 2.62 Å", "spin_on_each_atom": {"HSE06": 0.013, "DD-PBE0": 0.013, "r²SCAN": 0.014, "PBEsol": 0.017}, "spin_in_its_sphere_in_HSE06": {"s": 0.002, "p": 0.009, "d": 0.009, "f": 0.002}, "isotropic_a_MHz": {"HSE06": -8.99, "DD-PBE0": -8.94, "r²SCAN": -10.3, "PBEsol": -9.88}, "axial_b_MHz": {"HSE06": -1.75, "DD-PBE0": -1.76, "r²SCAN": -1.97, "PBEsol": -1.89}, "principal_values_in_HSE06_MHz": [-12.5, -7.27, -7.22], "axis_of_b_in_HSE06": "0.84 0.07 0.54"}, {"nucleus": "⁸⁹Y", "count": 1, "place_Å": "0.29 -2.35 1.36", "from_the_nearest_atom_with_the_most_spin_Å": 2.58, "neighbours": "5 O at 2.13 to 2.29 Å and 1 N at 2.58 Å", "spin_on_each_atom": {"HSE06": 0.014, "DD-PBE0": 0.014, "r²SCAN": 0.015, "PBEsol": 0.017}, "spin_in_its_sphere_in_HSE06": {"s": 0.002, "p": 0.008, "d": 0.011, "f": 0.002}, "isotropic_a_MHz": {"HSE06": -9.3, "DD-PBE0": -9.22, "r²SCAN": -10.3, "PBEsol": -10.2}, "axial_b_MHz": {"HSE06": -1.55, "DD-PBE0": -1.56, "r²SCAN": -1.68, "PBEsol": -1.57}, "principal_values_in_HSE06_MHz": [-12.4, -7.78, -7.72], "axis_of_b_in_HSE06": "-0.12 0.85 -0.51"}, {"nucleus": "¹⁷O", "count": 1, "place_Å": "1.63 2.03 2.62", "from_the_nearest_atom_with_the_most_spin_Å": 3.66, "neighbours": "4 Y at 2.28 to 2.31 Å", "spin_on_each_atom": {"HSE06": 0.014, "DD-PBE0": 0.014, "r²SCAN": 0.016, "PBEsol": 0.019}, "spin_in_its_sphere_in_HSE06": {"s": 0.001, "p": 0.011}, "isotropic_a_MHz": {"HSE06": -3.83, "DD-PBE0": -3.86, "r²SCAN": -4.83, "PBEsol": -3.29}, "core's_part_of_a_in_HSE06_MHz": 1.88, "axial_b_MHz": {"HSE06": -2.45, "DD-PBE0": -2.42, "r²SCAN": -2.8, "PBEsol": -2.97}, "principal_values_in_HSE06_MHz": [-8.73, -1.4, -1.37], "axis_of_b_in_HSE06": "0.37 0.42 0.83", "quadrupole_coupling_eQVzz/h_MHz": {"HSE06": 0.91, "DD-PBE0": 0.91, "r²SCAN": 1.02, "PBEsol": 0.98}, "η_in_HSE06": 0.76}, {"nucleus": "¹⁷O", "count": 1, "place_Å": "-1.17 -1.13 2.59", "from_the_nearest_atom_with_the_most_spin_Å": 2.96, "neighbours": "4 Y at 2.27 to 2.33 Å", "spin_on_each_atom": {"HSE06": 0.007, "DD-PBE0": 0.007, "r²SCAN": 0.007, "PBEsol": 0.008}, "spin_in_its_sphere_in_HSE06": {"p": 0.005}, "isotropic_a_MHz": {"HSE06": -2.04, "DD-PBE0": -2.08, "r²SCAN": -2.36, "PBEsol": -1.64}, "core's_part_of_a_in_HSE06_MHz": 0.88, "axial_b_MHz": {"HSE06": -1.3, "DD-PBE0": -1.3, "r²SCAN": -1.33, "PBEsol": -1.3}, "principal_values_in_HSE06_MHz": [-4.64, -0.75, -0.72], "axis_of_b_in_HSE06": "-0.41 -0.48 0.77", "quadrupole_coupling_eQVzz/h_MHz": {"HSE06": 1.05, "DD-PBE0": 1.05, "r²SCAN": 1.18, "PBEsol": 1.16}, "η_in_HSE06": 0.76}, {"nucleus": "¹⁷O", "count": 1, "place_Å": "1.75 1.75 -3.03", "from_the_nearest_atom_with_the_most_spin_Å": 4.01, "neighbours": "4 Y at 2.15 to 2.39 Å", "spin_on_each_atom": {"HSE06": 0.011, "DD-PBE0": 0.01, "r²SCAN": 0.013, "PBEsol": 0.015}, "spin_in_its_sphere_in_HSE06": {"p": 0.007}, "isotropic_a_MHz": {"HSE06": -0.84, "DD-PBE0": -0.85, "r²SCAN": -1.61, "PBEsol": -0.42}, "core's_part_of_a_in_HSE06_MHz": 1.13, "axial_b_MHz": {"HSE06": -1.5, "DD-PBE0": -1.47, "r²SCAN": -1.66, "PBEsol": -1.92}, "principal_values_in_HSE06_MHz": [-3.83, 0.78, 0.53], "axis_of_b_in_HSE06": "0.55 0.52 0.66", "quadrupole_coupling_eQVzz/h_MHz": {"HSE06": -1.36, "DD-PBE0": -1.37, "r²SCAN": -1.44, "PBEsol": -1.33}, "η_in_HSE06": 0.75}], "agreement_between_methods": {"about": "Each is against HSE06. The overlap is 1 − Σ|s − s′|/Σ(|s| + |s′|) over all atoms, and is 1 where their spins are the same. The counts and the mean are over the shells above that have a principal value of 5 MHz or more in HSE06, and the mean is of the changes' sizes, in the principal value whose axis lies nearest to that of HSE06's largest. DD-PBE0 has nearly HSE06's share of exact exchange in this host, so their agreement is little test.", "DD-PBE0": {"overlap_of_the_atoms'_spins": 1.0, "shells_with_the_same_sign_of_a": "6 of 6", "same_strongest_shell": true, "mean_change_in_the_largest_principal_value_percent": 1}, "r²SCAN": {"overlap_of_the_atoms'_spins": 0.98, "shells_with_the_same_sign_of_a": "6 of 6", "same_strongest_shell": true, "mean_change_in_the_largest_principal_value_percent": 13}, "PBEsol": {"overlap_of_the_atoms'_spins": 0.95, "shells_with_the_same_sign_of_a": "6 of 6", "same_strongest_shell": true, "mean_change_in_the_largest_principal_value_percent": 14}}, "host_crystal": {"space_group": "Ia-3", "primitive_cell_Å": ["5.3045 5.3045 5.3045", "5.3045 -5.3045 -5.3045", "-5.3045 5.3045 -5.3045"], "supercell_matrix": [[-1, 1, 0], [0, -1, 1], [1, 2, 1]], "nearest_image_Å": 15}, "run_times": ["a rough start in PBEsol or PBEsol+U, an HSE06 relaxation, and the couplings in HSE06 and then in the three other methods, in VASP (160 atoms): 9,698 s on 32 vCPUs (Intel Xeon)."]}